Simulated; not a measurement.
{"formula": "La2Pd3Si", "space_group": "Pmm2", "property": "orbital make-up of the electronic states", "method": {"name": "r²SCAN, with Löwdin's projections of the states", "program": "our DFT code", "known_error": "In our tests on 61 crystals, our DFT code and VASP agreed within 0.05 eV on a centre and 1 point on a share nine times in ten, but another choice of orbitals often changes a share by 10 to 60% of itself, and typically moves a centre by 0.1 eV, or by 0.3 for an early metal's d and 0.7 for a metal's p."}, "notes": ["Our DFT code projects the states on free atoms' orbitals, made orthogonal by Löwdin's method, and our own script averages over energy, so counts and shares are approximate.", "A shell's centre is the mean energy of the middle 80% of its filled states, over all its element's atoms, and its marks are the means around their 10% and 90% points. Its count includes its share of the bonds, so a formally empty shell has one too.", "Energies are from the Fermi level, and states are counted down to −12 eV, or −17 for La 5d and Si 3p. A shell may have gaps between its marks, so its centre is a mean and needn't be a level. Weight in a distant band can pull a mark far out, and the centre too.", "Densities of states are of both spins, and are converged to about 5%, except beside narrow peaks and in dips. Those at the Fermi level are averaged over about 0.1 eV, so beside a steep edge they take in its tail.", "The rest of the states lies in shells that aren't named, such as most elements' outer s, or in no orbital, as between the atoms. Most metals' empty p shells aren't projected on, so their neighbours' counts and shares take in part of that weight.", "The d shell of La is wide enough to take in part of the neighbours' states, so its weight in the filled states and at the Fermi level can be too high.", "The f shell of La is empty in the free atom, so its count is mixed in from other states, and its weight in the filled states and at the Fermi level depends much on the projection."], "values": {"filled_shells": {"La 5d": {"electrons_per_atom": 2.0, "centre_eV": -2.51, "lower_mark_eV": -5.3, "upper_mark_eV": -0.4}, "La 4f": {"electrons_per_atom": 0.2, "centre_eV": -2.07, "lower_mark_eV": -4.1, "upper_mark_eV": -0.3}, "Pd 4d": {"electrons_per_atom": 9.3, "centre_eV": -3.25, "lower_mark_eV": -4.4, "upper_mark_eV": -1.9}, "Si 3p": {"electrons_per_atom": 2.8, "centre_eV": -2.62, "lower_mark_eV": -4.8, "upper_mark_eV": -0.4}}, "states_at_the_fermi_level_per_eV_per_atom": 0.53, "mean_states_per_eV_per_atom_in_ranges_from_the_fermi_level": {"−1.5 to 0 eV": 0.57, "−0.3 to 0 eV": 0.43, "0 to 0.3 eV": 0.61, "0 to 1.5 eV": 0.71}, "shares_at_the_fermi_level_percent": {"La 5d": 37, "Si 3p": 23, "Pd 4d": 17, "La 4f": 5, "the rest": 17}, "states_at_the_fermi_level_per_eV_per_atom_of_its_element": {"La 5d": 0.6, "La 4f": 0.086, "Pd 4d": 0.18, "Si 3p": 0.74}}, "structure": {"cell": {"a": 3.94, "b": 4.388, "c": 7.739}, "sites": [["La", "1a", 0, 0, 0], ["La", "1b", 0, 0.5, 0.4876], ["Pd", "1c", 0.5, 0, 0.3304], ["Pd", "1c", 0.5, 0, 0.681], ["Pd", "1d", 0.5, 0.5, 0.1244], ["Si", "1d", 0.5, 0.5, 0.8123]], "relaxed_in": "r²SCAN", "starting_structure": "a calculated one from the Alexandria database"}, "ground_state": {"method": "r²SCAN", "program": "our DFT code", "energy_above_hull_meV_per_atom": 41, "magnetic_order": "none"}, "notes_on_the_results": {"notes": ["Within 1.5 eV of the Fermi level the density of states, per eV and atom and averaged over about 0.1 eV, is highest (1.17) at the upper end of that range. Within 1.5 eV of the Fermi level it is lowest (0.40) at −0.20 eV."]}, "run_times": {"this_property": ["Our DFT code, r²SCAN single point with density of states (6 atoms, 360 k-points, 2,295-point k-mesh for the density of states): 28 s on 16 vCPUs (AMD EPYC)."]}}